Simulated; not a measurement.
{"material": "GaP₀.₁₂₅Sb₀.₈₇₅/CdS₀.₆₂₅Se₀.₃₇₅ on InP(110)", "family": "junctions between semiconductors of different families", "design": {"substrate": "InP", "face": "110", "first": "GaP0.125Sb0.875", "second": "CdS0.625Se0.375"}, "junction": "GaP₀.₁₂₅Sb₀.₈₇₅/CdS₀.₆₂₅Se₀.₃₇₅ on InP(110)", "substrate": "InP", "face": "110", "method": "VASP. Each layer is strained to the substrate's lattice and relaxed in r²SCAN+rVV10. Its band edges are HSE06's, plus the shift that spin–orbit coupling gives the valence edge in r²SCAN. A superlattice of the two, relaxed in r²SCAN, lines them up. An alloy's conduction edge is the centre of its lowest unfolded valley. Its valence edge comes from the centre of its cell's three top levels, split again by the standard three-band formula, with its parents' calculated splitting under this strain and the cell's own strength of spin–orbit coupling.", "check_against_measurements": {"summary": "Against 14 measured junctions between families, the barrier for holes missed by 0.38 eV on average and by up to 0.75. Ten have germanium or its tin alloy as one side, six of them from one laboratory, and all ten steps came out too large in size. Only two join a III–V to a II–VI, and both came out about 0.2 eV too small. The other two, with silicon and copper chloride, came out 0.6 eV too small, and silicon-rich layers were left out of these rules after that was seen. Ten were measured on (001), where the offset depends on the interface's make-up, and all were calculated on (110). Barriers for electrons missed by 0.34 on average, their changes were no better than predicting none, and the gaps weren't scored.", "properties": {"barrier for holes": {"bar": "missed, with values 0.38 eV off on average against a bar of 0.34, though its error in a change is 0.17 where predicting no change has 0.49", "least_change_taken_as_resolved": "0.65 eV"}}, "failed": {"barrier for electrons": "an error in a change of 0.34 eV, against a bar of 0.17 and 0.33 for predicting no change"}}, "limits": "The atoms are at rest and the interfaces abrupt. Each layer is taken as coherent and uniform, whether or not it could be grown so. This method's gaps are mostly too small, by up to about 0.3 eV in cubic III–V compounds, 0.5 in cubic II–VI ones and 0.9 in ZnO, so it can close a narrow gap that is really open. Real interfaces between families mix and dope each other, which is left out. Against the centre of the top levels in cells of 256 atoms, in r²SCAN without spin–orbit coupling, an alloy's valence edge was mostly within 0.04 eV, but up to 0.12 too low in alloys of very unlike anions, whose highest, partly localised level lay up to 0.18 above it. The small cell also mixes the valleys, so the conduction edge can lie 0.3 eV above the cell's lowest level, and is then uncertain by about 0.1.", "definition": "A barrier is the step in energy that a carrier meets in passing from the first layer into the second, as the mean of the superlattice's two interfaces. For electrons it is the second layer's conduction edge less the first's, and for holes the first layer's valence edge less the second's.", "barriers_eV": {"HSE06": {"electrons": -0.681, "holes": 1.714}, "HSE06 with spin–orbit coupling": {"electrons": -0.681, "holes": 1.806}}, "alignment_as_calculated": "of type III (a broken gap), with electrons in the second layer and holes in the first, whose edges overlap by 0.05 eV (within the method's error of touching)", "first_layer": {"material": "GaP0.125Sb0.875", "cell": "one special quasirandom structure of 32 atoms", "unstrained_a_by_Vegards_law_A": 6.025, "mean_strain_in_plane_percent": -2.32, "strain_along_growth_axis_percent": 1.46, "mean_tensile_stress_in_plane_GPa": -3.1, "mean_bond_lengths_A": {"Ga–P": 2.403, "Ga–Sb": 2.61}, "band_gap_eV": {"HSE06": 0.776, "HSE06 with spin–orbit coupling": 0.63}, "HSE06_valleys_above_conduction_edge_eV": {"L": [0.42, 0.43, 0.03, 0.0], "Γ": [0.17], "Δ": [0.49, 0.48, 0.17], "X": [0.53, 0.56, 0.18]}, "splitting_of_top_two_valence_bands_from_its_parents_under_this_strain_eV": 0.162, "small_cells_own_highest_level_above_the_valence_edge_eV": 0.005, "structure_before_relaxing": {"cell_A": [[8.323, 0.0, 0.0], [0.0, 11.77, 0.0], [0.0, 0.0, 8.642]], "symbols": ["Ga", "P", "Ga", "Sb", "Ga", "Sb", "Ga", "P", "Ga", "Sb", "Ga", "Sb", "Ga", "Sb", "Ga", "Sb", "Ga", "Sb", "Ga", "Sb", "Ga", "Sb", "Ga", "Sb", "Ga", "Sb", "Ga", "Sb", "Ga", "Sb", "Ga", "Sb"], "positions_A": [[0.0, 0.0, 1.08], [0.0, 1.471, 3.241], [2.081, 2.942, 3.241], [2.081, 4.414, 1.08], [0.0, 0.0, 5.401], [0.0, 1.471, 7.561], [2.081, 2.942, 7.561], [2.081, 4.414, 5.401], [0.0, 5.885, 1.08], [0.0, 7.356, 3.241], [2.081, 8.828, 3.241], [2.081, 10.299, 1.08], [0.0, 5.885, 5.401], [0.0, 7.356, 7.561], [2.081, 8.828, 7.561], [2.081, 10.299, 5.401], [4.161, 0.0, 1.08], [4.161, 1.471, 3.241], [6.242, 2.942, 3.241], [6.242, 4.414, 1.08], [4.161, 0.0, 5.401], [4.161, 1.471, 7.561], [6.242, 2.942, 7.561], [6.242, 4.414, 5.401], [4.161, 5.885, 1.08], [4.161, 7.356, 3.241], [6.242, 8.828, 3.241], [6.242, 10.299, 1.08], [4.161, 5.885, 5.401], [4.161, 7.356, 7.561], [6.242, 8.828, 7.561], [6.242, 10.299, 5.401]]}, "structure_after_relaxing": {"cell_A": [[8.323, 0.0, 0.0], [0.0, 11.77, 0.0], [0.0, 0.0, 8.645]], "symbols": ["Ga", "P", "Ga", "Sb", "Ga", "Sb", "Ga", "P", "Ga", "Sb", "Ga", "Sb", "Ga", "Sb", "Ga", "Sb", "Ga", "Sb", "Ga", "Sb", "Ga", "Sb", "Ga", "Sb", "Ga", "Sb", "Ga", "Sb", "Ga", "Sb", "Ga", "Sb"], "positions_A": [[0.028, 0.177, 1.249], [0.036, 1.513, 3.277], [1.957, 2.957, 3.38], [2.055, 4.337, 1.09], [0.002, 0.141, 5.248], [0.024, 1.468, 7.545], [2.058, 3.07, 7.402], [2.046, 4.358, 5.373], [0.012, 5.904, 1.08], [0.022, 7.299, 3.269], [2.082, 8.844, 3.239], [2.054, 10.325, 1.107], [0.139, 5.778, 5.402], [0.024, 7.299, 7.537], [2.055, 8.887, 7.564], [2.054, 10.321, 5.375], [4.141, 0.064, 1.089], [4.151, 1.5, 3.271], [6.395, 2.848, 3.257], [6.269, 4.357, 1.109], [4.166, 0.02, 5.403], [4.129, 1.499, 7.541], [6.251, 2.958, 7.563], [6.257, 4.367, 5.384], [4.15, 5.857, 1.094], [4.134, 7.289, 3.263], [6.236, 8.808, 3.265], [6.27, 10.327, 1.109], [4.004, 5.742, 5.378], [4.133, 7.304, 7.537], [6.264, 8.845, 7.546], [6.274, 10.317, 5.38]]}}, "second_layer": {"material": "CdS0.625Se0.375", "cell": "one special quasirandom structure of 32 atoms", "unstrained_a_by_Vegards_law_A": 5.957, "mean_strain_in_plane_percent": -1.21, "strain_along_growth_axis_percent": 1.28, "mean_tensile_stress_in_plane_GPa": -1.0, "mean_bond_lengths_A": {"Cd–S": 2.537, "Cd–Se": 2.628}, "band_gap_eV": {"HSE06": 1.809, "HSE06 with spin–orbit coupling": 1.755}, "HSE06_valleys_above_conduction_edge_eV": {"Γ": [0.0], "L": [1.99, 1.99, 1.83, 1.83], "X": [2.36, 2.36, 2.26], "Δ": [2.45, 2.45, 2.36]}, "splitting_of_top_two_valence_bands_from_its_parents_under_this_strain_eV": 0.055, "small_cells_own_highest_level_above_the_valence_edge_eV": -0.004, "structure_before_relaxing": {"cell_A": [[8.323, 0.0, 0.0], [0.0, 11.77, 0.0], [0.0, 0.0, 8.486]], "symbols": ["Cd", "S", "Cd", "S", "Cd", "S", "Cd", "S", "Cd", "S", "Cd", "S", "Cd", "S", "Cd", "Se", "Cd", "S", "Cd", "S", "Cd", "S", "Cd", "Se", "Cd", "Se", "Cd", "Se", "Cd", "Se", "Cd", "Se"], "positions_A": [[0.0, 0.0, 1.061], [0.0, 1.471, 3.182], [2.081, 2.942, 3.182], [2.081, 4.414, 1.061], [0.0, 0.0, 5.304], [0.0, 1.471, 7.425], [2.081, 2.942, 7.425], [2.081, 4.414, 5.304], [0.0, 5.885, 1.061], [0.0, 7.356, 3.182], [2.081, 8.828, 3.182], [2.081, 10.299, 1.061], [0.0, 5.885, 5.304], [0.0, 7.356, 7.425], [2.081, 8.828, 7.425], [2.081, 10.299, 5.304], [4.161, 0.0, 1.061], [4.161, 1.471, 3.182], [6.242, 2.942, 3.182], [6.242, 4.414, 1.061], [4.161, 0.0, 5.304], [4.161, 1.471, 7.425], [6.242, 2.942, 7.425], [6.242, 4.414, 5.304], [4.161, 5.885, 1.061], [4.161, 7.356, 3.182], [6.242, 8.828, 3.182], [6.242, 10.299, 1.061], [4.161, 5.885, 5.304], [4.161, 7.356, 7.425], [6.242, 8.828, 7.425], [6.242, 10.299, 5.304]]}, "structure_after_relaxing": {"cell_A": [[8.323, 0.0, 0.0], [0.0, 11.77, 0.0], [0.0, 0.0, 8.533]], "symbols": ["Cd", "S", "Cd", "S", "Cd", "S", "Cd", "S", "Cd", "S", "Cd", "S", "Cd", "S", "Cd", "Se", "Cd", "S", "Cd", "S", "Cd", "S", "Cd", "Se", "Cd", "Se", "Cd", "Se", "Cd", "Se", "Cd", "Se"], "positions_A": [[0.06, 0.091, 1.066], [0.022, 1.493, 3.178], [2.076, 2.978, 3.199], [2.051, 4.358, 1.067], [0.004, 0.161, 5.333], [0.022, 1.493, 7.488], [2.076, 2.978, 7.468], [2.047, 4.353, 5.333], [0.005, 5.866, 1.066], [0.026, 7.293, 3.178], [2.018, 8.863, 3.133], [2.064, 10.323, 1.067], [0.063, 5.937, 5.333], [0.026, 7.293, 7.487], [2.018, 8.863, 7.533], [2.066, 10.311, 5.333], [4.097, 0.062, 1.066], [4.137, 1.491, 3.177], [6.244, 2.904, 3.135], [6.274, 4.364, 1.067], [4.156, 0.134, 5.333], [4.137, 1.492, 7.488], [6.244, 2.904, 7.531], [6.273, 4.357, 5.333], [4.161, 5.75, 1.066], [4.14, 7.31, 3.177], [6.308, 8.79, 3.2], [6.254, 10.324, 1.067], [4.098, 5.822, 5.333], [4.14, 7.31, 7.489], [6.308, 8.79, 7.467], [6.255, 10.322, 5.333]]}}, "superlattice_before_relaxing": {"cell_A": [[8.323, 0.0, 0.0], [0.0, 11.77, 0.0], [0.0, 0.0, 34.356]], "symbols": ["Ga", "P", "Ga", "Sb", "Ga", "Sb", "Ga", "P", "Ga", "Sb", "Ga", "Sb", "Ga", "Sb", "Ga", "Sb", "Ga", "Sb", "Ga", "Sb", "Ga", "Sb", "Ga", "Sb", "Ga", "Sb", "Ga", "Sb", "Ga", "Sb", "Ga", "Sb", "Ga", "P", "Ga", "Sb", "Ga", "Sb", "Ga", "P", "Ga", "Sb", "Ga", "Sb", "Ga", "Sb", "Ga", "Sb", "Ga", "Sb", "Ga", "Sb", "Ga", "Sb", "Ga", "Sb", "Ga", "Sb", "Ga", "Sb", "Ga", "Sb", "Ga", "Sb", "Cd", "S", "Cd", "S", "Cd", "S", "Cd", "S", "Cd", "S", "Cd", "S", "Cd", "S", "Cd", "Se", "Cd", "S", "Cd", "S", "Cd", "S", "Cd", "Se", "Cd", "Se", "Cd", "Se", "Cd", "Se", "Cd", "Se", "Cd", "S", "Cd", "S", "Cd", "S", "Cd", "S", "Cd", "S", "Cd", "S", "Cd", "S", "Cd", "Se", "Cd", "S", "Cd", "S", "Cd", "S", "Cd", "Se", "Cd", "Se", "Cd", "Se", "Cd", "Se", "Cd", "Se"], "positions_A": [[0.028, 0.177, 1.249], [0.036, 1.513, 3.277], [1.957, 2.957, 3.38], [2.055, 4.337, 1.09], [0.002, 0.141, 5.248], [0.024, 1.468, 7.545], [2.058, 3.07, 7.402], [2.046, 4.358, 5.373], [0.012, 5.904, 1.08], [0.022, 7.299, 3.269], [2.082, 8.844, 3.239], [2.054, 10.325, 1.107], [0.139, 5.778, 5.402], [0.024, 7.299, 7.537], [2.055, 8.887, 7.564], [2.054, 10.321, 5.375], [4.141, 0.064, 1.089], [4.151, 1.5, 3.271], [6.395, 2.848, 3.257], [6.269, 4.357, 1.109], [4.166, 0.02, 5.403], [4.129, 1.499, 7.541], [6.251, 2.958, 7.563], [6.257, 4.367, 5.384], [4.15, 5.857, 1.094], [4.134, 7.289, 3.263], [6.236, 8.808, 3.265], [6.27, 10.327, 1.109], [4.004, 5.742, 5.378], [4.133, 7.304, 7.537], [6.264, 8.845, 7.546], [6.274, 10.317, 5.38], [0.028, 0.177, 9.894], [0.036, 1.513, 11.922], [1.957, 2.957, 12.025], [2.055, 4.337, 9.735], [0.002, 0.141, 13.894], [0.024, 1.468, 16.191], [2.058, 3.07, 16.047], [2.046, 4.358, 14.019], [0.012, 5.904, 9.726], [0.022, 7.299, 11.914], [2.082, 8.844, 11.884], [2.054, 10.325, 9.753], [0.139, 5.778, 14.047], [0.024, 7.299, 16.183], [2.055, 8.887, 16.21], [2.054, 10.321, 14.021], [4.141, 0.064, 9.734], [4.151, 1.5, 11.917], [6.395, 2.848, 11.902], [6.269, 4.357, 9.754], [4.166, 0.02, 14.049], [4.129, 1.499, 16.187], [6.251, 2.958, 16.208], [6.257, 4.367, 14.03], [4.15, 5.857, 9.74], [4.134, 7.289, 11.909], [6.236, 8.808, 11.91], [6.27, 10.327, 9.755], [4.004, 5.742, 14.023], [4.133, 7.304, 16.183], [6.264, 8.845, 16.191], [6.274, 10.317, 14.025], [0.06, 0.091, 18.357], [0.022, 1.493, 20.469], [2.076, 2.978, 20.489], [2.051, 4.358, 18.358], [0.004, 0.161, 22.624], [0.022, 1.493, 24.778], [2.076, 2.978, 24.759], [2.047, 4.353, 22.624], [0.005, 5.866, 18.357], [0.026, 7.293, 20.469], [2.018, 8.863, 20.424], [2.064, 10.323, 18.357], [0.063, 5.937, 22.624], [0.026, 7.293, 24.778], [2.018, 8.863, 24.824], [2.066, 10.311, 22.624], [4.097, 0.062, 18.357], [4.137, 1.491, 20.468], [6.244, 2.904, 20.426], [6.274, 4.364, 18.358], [4.156, 0.134, 22.624], [4.137, 1.492, 24.779], [6.244, 2.904, 24.822], [6.273, 4.357, 22.624], [4.161, 5.75, 18.357], [4.14, 7.31, 20.467], [6.308, 8.79, 20.49], [6.254, 10.324, 18.358], [4.098, 5.822, 22.624], [4.14, 7.31, 24.78], [6.308, 8.79, 24.758], [6.255, 10.322, 22.624], [0.06, 0.091, 26.89], [0.022, 1.493, 29.001], [2.076, 2.978, 29.022], [2.051, 4.358, 26.89], [0.004, 0.161, 31.156], [0.022, 1.493, 33.311], [2.076, 2.978, 33.291], [2.047, 4.353, 31.157], [0.005, 5.866, 26.89], [0.026, 7.293, 29.002], [2.018, 8.863, 28.957], [2.064, 10.323, 26.89], [0.063, 5.937, 31.156], [0.026, 7.293, 33.311], [2.018, 8.863, 33.356], [2.066, 10.311, 31.157], [4.097, 0.062, 26.89], [4.137, 1.491, 29.001], [6.244, 2.904, 28.959], [6.274, 4.364, 26.89], [4.156, 0.134, 31.156], [4.137, 1.492, 33.312], [6.244, 2.904, 33.355], [6.273, 4.357, 31.156], [4.161, 5.75, 26.89], [4.14, 7.31, 29.0], [6.308, 8.79, 29.023], [6.254, 10.324, 26.89], [4.098, 5.822, 31.156], [4.14, 7.31, 33.313], [6.308, 8.79, 33.291], [6.255, 10.322, 31.157]]}, "superlattice_after_relaxing": {"cell_A": [[8.323, 0.0, 0.0], [0.0, 11.77, 0.0], [0.0, 0.0, 34.356]], "symbols": ["Ga", "P", "Ga", "Sb", "Ga", "Sb", "Ga", "P", "Ga", "Sb", "Ga", "Sb", "Ga", "Sb", "Ga", "Sb", "Ga", "Sb", "Ga", "Sb", "Ga", "Sb", "Ga", "Sb", "Ga", "Sb", "Ga", "Sb", "Ga", "Sb", "Ga", "Sb", "Ga", "P", "Ga", "Sb", "Ga", "Sb", "Ga", "P", "Ga", "Sb", "Ga", "Sb", "Ga", "Sb", "Ga", "Sb", "Ga", "Sb", "Ga", "Sb", "Ga", "Sb", "Ga", "Sb", "Ga", "Sb", "Ga", "Sb", "Ga", "Sb", "Ga", "Sb", "Cd", "S", "Cd", "S", "Cd", "S", "Cd", "S", "Cd", "S", "Cd", "S", "Cd", "S", "Cd", "Se", "Cd", "S", "Cd", "S", "Cd", "S", "Cd", "Se", "Cd", "Se", "Cd", "Se", "Cd", "Se", "Cd", "Se", "Cd", "S", "Cd", "S", "Cd", "S", "Cd", "S", "Cd", "S", "Cd", "S", "Cd", "S", "Cd", "Se", "Cd", "S", "Cd", "S", "Cd", "S", "Cd", "Se", "Cd", "Se", "Cd", "Se", "Cd", "Se", "Cd", "Se"], "positions_A": [[0.024, 0.326, 1.301], [0.04, 1.728, 3.288], [1.954, 3.182, 3.45], [2.038, 4.476, 1.16], [0.003, 0.338, 5.244], [0.023, 1.676, 7.535], [2.06, 3.277, 7.433], [2.046, 4.575, 5.417], [0.009, 6.053, 0.983], [0.028, 7.502, 3.179], [2.083, 9.069, 3.269], [2.047, 10.498, 1.111], [0.137, 5.993, 5.347], [0.027, 7.508, 7.506], [2.054, 9.099, 7.612], [2.057, 10.525, 5.415], [4.151, 0.203, 1.036], [4.148, 1.721, 3.2], [6.402, 3.067, 3.305], [6.288, 4.486, 1.112], [4.168, 0.23, 5.343], [4.132, 1.702, 7.506], [6.252, 3.169, 7.607], [6.254, 4.58, 5.426], [4.158, 5.942, 1.146], [4.13, 7.495, 3.241], [6.239, 9.006, 3.322], [6.282, 10.51, 1.184], [4.003, 5.957, 5.369], [4.132, 7.52, 7.524], [6.266, 9.052, 7.584], [6.274, 10.519, 5.422], [0.025, 0.384, 9.871], [0.031, 1.725, 11.882], [1.958, 3.157, 12.04], [2.056, 4.548, 9.757], [0.001, 0.374, 13.837], [0.028, 1.653, 16.116], [2.069, 3.231, 16.051], [2.045, 4.56, 14.035], [0.014, 6.116, 9.703], [0.024, 7.51, 11.9], [2.084, 9.061, 11.96], [2.054, 10.531, 9.805], [0.146, 5.992, 14.032], [0.045, 7.415, 16.222], [2.061, 9.02, 16.258], [2.048, 10.547, 14.105], [4.142, 0.268, 9.706], [4.151, 1.699, 11.898], [6.389, 3.059, 11.955], [6.268, 4.572, 9.798], [4.169, 0.246, 14.048], [4.125, 1.669, 16.222], [6.249, 3.123, 16.277], [6.256, 4.578, 14.099], [4.148, 6.071, 9.713], [4.132, 7.501, 11.876], [6.235, 9.016, 11.941], [6.27, 10.533, 9.782], [3.996, 5.939, 13.963], [4.119, 7.446, 16.113], [6.266, 8.911, 16.119], [6.281, 10.534, 14.056], [0.069, -0.062, 18.268], [0.027, 1.28, 20.442], [2.076, 2.777, 20.364], [2.069, 4.231, 18.22], [0.007, -0.028, 22.623], [0.023, 1.279, 24.795], [2.072, 2.775, 24.715], [2.045, 4.119, 22.552], [0.006, 5.743, 18.394], [0.019, 7.091, 20.548], [2.025, 8.623, 20.397], [2.076, 10.12, 18.323], [0.062, 5.704, 22.674], [0.021, 7.091, 24.796], [2.019, 8.658, 24.778], [2.061, 10.108, 22.58], [4.085, -0.062, 18.357], [4.13, 1.29, 20.516], [6.241, 2.675, 20.364], [6.25, 4.234, 18.333], [4.153, -0.076, 22.662], [4.135, 1.287, 24.8], [6.245, 2.697, 24.788], [6.274, 4.126, 22.578], [4.155, 5.72, 18.24], [4.144, 7.087, 20.488], [6.3, 8.576, 20.43], [6.24, 10.129, 18.274], [4.098, 5.591, 22.641], [4.139, 7.095, 24.788], [6.301, 8.595, 24.71], [6.26, 10.123, 22.568], [0.055, -0.11, 26.931], [0.025, 1.274, 29.067], [2.073, 2.775, 29.003], [2.053, 4.146, 26.865], [0.002, -0.052, 31.26], [0.007, 1.296, 33.467], [2.072, 2.807, 33.339], [2.056, 4.135, 31.154], [0.004, 5.654, 26.902], [0.027, 7.074, 29.016], [2.018, 8.642, 28.903], [2.06, 10.114, 26.853], [0.059, 5.699, 31.166], [0.004, 7.166, 33.284], [2.006, 8.755, 33.354], [2.059, 10.104, 31.09], [4.098, -0.15, 26.907], [4.135, 1.283, 29.012], [6.248, 2.684, 28.916], [6.27, 4.156, 26.861], [4.161, -0.108, 31.151], [4.152, 1.294, 33.309], [6.246, 2.766, 33.352], [6.266, 4.141, 31.105], [4.16, 5.555, 26.923], [4.136, 7.087, 29.058], [6.306, 8.57, 28.999], [6.255, 10.108, 26.868], [4.103, 5.615, 31.248], [4.166, 7.192, 33.382], [6.327, 8.774, 33.41], [6.265, 10.106, 31.134]]}, "run_times": ["r²SCAN+rVV10 relaxation of a strained layer in VASP, 2 runs (32 atoms): 1,642 to 2,548 s each on 16 vCPUs (AMD EPYC, Intel Xeon).", "r²SCAN and HSE06 levels of a strained layer in VASP, 2 runs (32 atoms): 2,618 to 3,615 s each on 16 vCPUs (AMD EPYC).", "r²SCAN levels of a strained layer, without and with spin–orbit coupling, in VASP, 2 runs (32 atoms): 902 to 986 s each on 16 vCPUs (AMD EPYC).", "r²SCAN relaxation of the superlattice in VASP, 2 runs (128 atoms): 1,644 to 4,203 s each on 60 vCPUs (AMD EPYC)."]}